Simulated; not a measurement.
{"formula": "NaMnSb", "space_group": "P4/nmm", "property": "electric field gradients and quadrupole couplings", "method": {"name": "r²SCAN", "program": "dft", "known_error": "In our tests on 74 crystals, none a known magnet or with a U, 83 quadrupole couplings lay typically 10% from the measured ones, but small ones can be far off, and in four salts with nearly degenerate d orbitals Fe's Mössbauer splittings were mostly 1.6 to 3 times too large."}, "notes": ["The gradients are for atoms at rest. Vzz is the tensor's principal value of largest size. A coupling is the size of eQVzz/h, for the isotope's tabulated quadrupole moment Q (Stone, IAEA, INDC(NDS)-0833, 2021).", "Spin–orbit coupling is left out, which can move the gradients at and beside Sb. In our tests it moved some heavy elements' by next to nothing, and Bi's in Bi₂Se₃ by over half.", "The gradients are those of the magnetic state, whose order, uneven filling of the orbitals or slight distortion can give a site a gradient or an asymmetry that the structure's symmetry forbids. Where it makes a site's atoms differ, the largest is given. An NQR line leaves out the hyperfine field of that order, which would split it.", "The remaining notes are on the crystal's structure and ground state.", "r²SCAN can choose the wrong magnetic order, or give one to a crystal that really has none."], "caution": "The crystal's structure or ground state is in some doubt; see the notes after the results.", "values": {"sites": {"Na": {"Vzz_1e21_V_per_m2": -0.13, "asymmetry": 0.0, "isotope": "23Na", "quadrupole_coupling_size_MHz": 0.328, "highest_NQR_line_MHz": 0.164}, "Mn": {"Vzz_1e21_V_per_m2": 1.0, "asymmetry": 0.0, "isotope": "55Mn", "quadrupole_coupling_size_MHz": 7.98, "highest_NQR_line_MHz": 2.39}, "Sb": {"Vzz_1e21_V_per_m2": -2.21, "asymmetry": 0.0, "Vzz_axis": "along c", "isotope": "121Sb", "quadrupole_coupling_size_MHz": 29.0, "highest_NQR_line_MHz": 8.71}}}, "structure": {"origin_choice": 2, "cell": {"a": 4.45, "c": 7.487}, "sites": [["Na", "2c", 0.25, 0.25, 0.348], ["Mn", "2a", 0.75, 0.25, 0], ["Sb", "2c", 0.25, 0.25, 0.7798]], "relaxed_in": "r²SCAN", "starting_structure": "a calculated one from the Materials Project"}, "ground_state": {"method": "r²SCAN", "program": "dft", "energy_above_hull_meV_per_atom": 0, "magnetic_order": "antiferromagnetic"}, "notes_on_the_results": {"notes": ["By Löwdin's projections, Sb's p orbital along the axis of Vzz holds 1.54 electrons, and the two across it 1.49 each on average. These counts move charge from anions to cations, so they compare only between sites with like neighbours, and to about 0.03 electron. In our tests an imbalance of under 0.2 electron followed the gradient poorly.", "The remaining notes are on the crystal's structure and ground state.", "Without a U, the gap in r²SCAN of a compound with moments on an open d shell can be several times too narrow."]}, "run_times": {"this_property": ["r²SCAN single point with electric field gradients (6 atoms, 294 k-points, spin-polarised): 28 s on 4 vCPUs (AMD EPYC).", "r²SCAN single point (6 atoms, 294 k-points, spin-polarised): 32 s on 4 vCPUs (AMD EPYC).", "Together these used 4.0 vCPU-minutes."]}}